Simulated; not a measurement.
{"formula": "KBiP2Se6", "space_group": "P2_1", "property": "piezoelectric response", "method": {"name": "r²SCAN+rVV10, from the Berry phases and stresses of strained cells, the Born charges and the vibrations at Γ, at 0 K, with the response to a field in r²SCAN", "program": "dft", "known_error": "In our tests of r²SCAN on three crystals like wurtzite, d₃₃ was 2 to 20% from the measured one, and a soft crystal's coefficients, or those whose electrons' and atoms' parts largely cancel, can be much further off."}, "notes": ["The coefficients are the independent ones of one domain, in Voigt's notation, with x along a and y in the plane of a and b. e is for a held strain, and d for a free crystal. Both change sign in the inverted crystal.", "The values leave out spin–orbit coupling.", "The remaining notes are on the crystal's structure and ground state.", "Without spin–orbit coupling, the gap in r²SCAN+rVV10 of a compound of Pb, Bi or Po can be far wider than the real one, as it is in PbTe and Bi₂Te₃.", "With spin–orbit coupling a gap in r²SCAN+rVV10 is usually too narrow, so it needn't be nearer the real one than the gap without."], "structure": {"cell": {"a": 6.931, "b": 7.632, "c": 10.211, "beta": 91.35}, "sites": [["K", "2a", 0.1958, 0, 0.4968], ["Bi", "2a", 0.2898, 0.763, 0.9788], ["P", "2a", 0.1898, 0.2887, 0.8215], ["P", "2a", 0.3017, 0.5095, 0.6975], ["Se", "2a", 0.0777, 0.6939, 0.2652], ["Se", "2a", 0.0853, 0.7149, 0.7261], ["Se", "2a", 0.1463, 0.41, 0.0177], ["Se", "2a", 0.3353, 0.4206, 0.5021], ["Se", "2a", 0.4268, 0.0945, 0.8228], ["Se", "2a", 0.4373, 0.1003, 0.1904]], "relaxed_in": "r²SCAN+rVV10", "starting_structure": "a measured one from the Crystallography Open Database"}, "values": {"largest_longitudinal_e_C_per_m2": 1.66, "largest_longitudinal_d_pC_per_N": 68.8, "largest_shear_d_pC_per_N": 80.9, "size_of_hydrostatic_d_pC_per_N": 43.3, "largest_longitudinal_g_mV_m_per_N": 185, "largest_thickness_coupling_k2_percent": 25.6, "largest_shear_thickness_coupling_k2_percent": 14.7, "largest_clamped_film_e31f_C_per_m2": 0.71, "largest_harvesting_figure_GPa": 3.0, "e_C_per_m2": {"e14": 0.02, "e16": -0.35, "e21": -0.82, "e22": -1.66, "e23": -0.24, "e25": 0.0, "e34": -0.11, "e36": -0.14}, "d_pC_per_N": {"d14": 6.1, "d16": -34.9, "d21": -11.2, "d22": -68.8, "d23": 36.8, "d25": -3.4, "d34": -4.5, "d36": -12.6}, "elastic_constants_GPa": {"C11": 39.2, "C12": 13.5, "C13": 15.1, "C22": 31.1, "C23": 17.2, "C33": 30.7, "C44": 17.4, "C55": 13.0, "C66": 10.6, "C15": 1.1, "C25": 0.6, "C35": 2.7, "C46": 2.4}}, "ground_state": {"method": "r²SCAN+rVV10", "program": "dft", "energy_above_hull_meV_per_atom": 0, "magnetic_order": "none"}, "notes_on_the_results": {"notes": ["The longitudinal e is largest in size along b, at −1.66 C/m². Of that, −0.04 comes from the electrons with the atoms held, and −1.62 from the atoms' shifts.", "A plate's most nearly longitudinal thickness vibration has a coupling k² of up to 25.6%, with the plate's normal along b. Along it, the static permittivity with the cell held is 29.1, and the stiffness against stretching is 31 GPa. A shear thickness vibration's k² is up to 14.7%, with the normal along (x, y, z) = (0.00, 0.76, 0.65). Its motion is along (x, y, z) = (−0.26, −0.60, 0.76), with an e of 0.48 C/m² in size and a stiffness at zero field of 7.0 GPa. The static permittivity along that normal is 21.8.", "In a film that its substrate holds in the plane, the transverse coefficient e₃₁,f, which is the charge on its faces for a stretch in the plane, is up to 0.71 C/m² in size, with the film's normal along (x, y, z) = (0.07, 0.55, 0.83). With that normal, e₃₁,f is −0.71 C/m² for a stretch along (x, y, z) = (0.09, 0.82, −0.56), against −0.36 for one across that. Of the −0.71, −0.07 comes from the electrons with the atoms held, and −0.64 from the atoms' shifts. The harvesting figure e₃₁,f²/ε is up to 3.0 GPa, with the normal along (x, y, z) = (0.04, 0.51, 0.86), where e₃₁,f is 0.70 C/m² in size and the film's relative permittivity is 18.3.", "In size, the largest longitudinal d is 68.8 pC/N, along b. The largest voltage coefficient g of a plate with electrodes on its faces, which is d over the free crystal's permittivity, both along its normal, is 185 mV m/N, along b. The largest shear coefficient of any cut is 80.9 pC/N in size, with the field along (x, y, z) = (0.00, 0.81, 0.58), and the shear in a plane that contains the field. The hydrostatic coefficient, which is the polarisation that an equal pressure on all sides gives, is 43.3 pC/N in size. The least principal strain coefficient for a field along the polar axis is too unsure to count as a result, since a small error in the forces would change it by more than a quarter. The smaller entries of d are as uncertain, though the largest is firm.", "Those oversensitive figures came out as follows: the least principal strain coefficient −36.8 pC/N."]}, "run_times": {"this_property": ["r²SCAN+rVV10 finite-difference Γ-point phonons with their ground state (20 atoms, 36 k-points): 16 min on 16 vCPUs (Intel Xeon).", "r²SCAN DFPT permittivity and Born charges with their ground state (20 atoms, 36 k-points, further k-points of its own for the field's response): 69 s on 16 vCPUs (Intel Xeon).", "r²SCAN+rVV10 single point with Berry-phase polarisation, 9 runs (20 atoms, 48 k-points): 21 to 66 s each on 16 vCPUs (Intel Xeon), summing to 5.1 min.", "Together these used 5.9 vCPU-hours."]}}